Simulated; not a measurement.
{"material": "amorphous Si₅₅Al₄₅ oxynitride with 37% N", "family": "silicate glasses and oxynitrides", "design": {"base": "Si", "second": "Al", "second_percent": 45, "third": null, "third_percent": 0, "fourth": null, "fourth_percent": 0, "nitrogen": 37}, "nominal_atomic_percent": {"Al": 18.02, "N": 22.19, "O": 37.78, "Si": 22.02}, "method": "The learned potential PET-MAD-S 1.6 cooled 6 melts of about 100 atoms (starting temperature 3900 to 4200 K) at 87 to 92 K/ps, with its pressure corrected to DFT's, to 45% of their starting temperature, and then to 300 K in a few ps. r²SCAN+rVV10 then relaxed each glass's atoms and volume at 0 K. Springs kept the hot anions from pairing. So fast a quench leaves more disorder than a real glass has, and the composition may really crystallise or unmix. VASP then calculated the cells in r²SCAN+rVV10 at one k-point, without spin. A cell counts as relaxed if no force is over 0.15 eV/Å. A learned potential proposes how the ions follow a strain or a field, and directions in which it slides are pinned. That can leave one cell's modulus a fifth too high. The moduli are Voigt's averages, an upper bound. Neighbours are counted within 1.32 times the cation's usual distance to its three nearest anions, and their means are over the cations. The mean bond length averages each kind of bond's median. The formation energy is from the elements' crystals and molecules, whose runs had their own cutoff and k-meshes, with no correction. The electrons' responses are plain r²SCAN's. The spectrum is of independent electrons on a finer mesh, with the empty bands raised by HSE06's shift. Tauc's line is fitted where α is 30,000 to 200,000 per cm, and no gap is given where it ends well below the cells' lowest transitions. The index is at 633 nm, from ε∞ in a finite field, with that spectrum's dispersion.", "check_against_measurements": {"summary": "Against measurements on dense films and bulk glasses of oxides and oxynitrides, this method's mean error, and its root-mean-square error in a change, were: density 1% low and 5% (45 cases); Young's modulus 18% low and 21% (29 cases); index 1% high and 3% (34 cases); dielectric constant κ 3% low and 37% (76 cases); Tauc gap 13% low and 23% (31 cases, and 1 with no value). Over amorphous materials of all sorts, they were 1% high and 2% for 50 bond lengths, and 1% high and 13% for 53 coordination numbers. No formation energy or thermal conductivity was compared.", "properties": {"density": {"bar": "met", "least_change_taken_as_resolved": "12%"}, "Young's modulus": {"bar": "missed, with an error in a change of 21% (23% among films), against a bar of 11% and 64% for predicting no change", "least_change_taken_as_resolved": "26%"}, "refractive index": {"bar": "missed, with an error in a change of 4.1% among films, against a bar of 3.5% and 19% for predicting no change", "least_change_taken_as_resolved": "7%"}, "dielectric constant κ": {"bar": "missed, with an error in a change of 37% (45% among films), against a bar of 15% and 90% for predicting no change", "least_change_taken_as_resolved": "45%"}, "Tauc gap": {"bar": "missed, with an error in a change of 23%, against a bar of 9% and 39% for predicting no change", "least_change_taken_as_resolved": "26%"}, "mean bond length": {"bar": "missed, with an error in a change of 2.7% among films, against a bar of 2% and 22% for predicting no change", "least_change_taken_as_resolved": "4%"}, "mean coordination number": {"bar": "missed, with an error in a change of 13% (15% among films), against a bar of 10% and 69% for predicting no change", "least_change_taken_as_resolved": "17%"}}}, "density_g_per_cm3": {"mean": 2.917, "standard_error": 0.016, "cells": 6}, "youngs_modulus_gpa": {"mean": 162.326, "standard_error": 4.676, "cells": 6}, "refractive_index": {"mean": 1.771, "standard_error": 0.005, "cells": 4}, "static_dielectric_constant": {"mean": 7.799, "standard_error": 0.231, "cells": 4}, "tauc_gap_ev": {"mean": 5.397, "standard_error": 0.129, "cells": 4}, "mean_coordination": {"mean": 4.167, "standard_error": 0.026, "cells": 6}, "mean_bond_length_angstrom": {"mean": 1.756, "standard_error": 0.003, "cells": 6}, "formation_energy_ev_per_atom": {"mean": -2.301, "standard_error": 0.004, "cells": 6}, "reuss_lower_bound_on_youngs_modulus_gpa": 148.801, "neighbours": {"Al": {"N": {"number": 1.852, "median_distance_angstrom": 1.888}, "O": {"number": 2.481, "median_distance_angstrom": 1.811}}, "N": {"Al": {"number": 1.515, "median_distance_angstrom": 1.888}, "Si": {"number": 1.75, "median_distance_angstrom": 1.716}}, "O": {"Al": {"number": 1.186, "median_distance_angstrom": 1.811}, "Si": {"number": 1.314, "median_distance_angstrom": 1.649}}, "Si": {"N": {"number": 1.763, "median_distance_angstrom": 1.716}, "O": {"number": 2.267, "median_distance_angstrom": 1.649}}}, "spectrum": {"note": "Near and below the gap it includes the defect states that so fast a quench leaves.", "photon_energy_ev": [4.4, 4.9, 5.4, 5.9, 6.4, 6.9, 7.4, 7.9, 8.4], "epsilon_2": [0.005, 0.018, 0.048, 0.14, 0.293, 0.55, 0.891, 1.352, 1.863]}, "notes_on_the_results": {"remarks": ["HSE06's highest filled and lowest empty levels at Γ, which may be a defect's, lie 4.58, 4.80, 4.30, 4.17 eV apart in the cells. It puts the six levels on each side of the gap 0.96 eV further apart, on average, than r²SCAN does.", "Tauc's line is fitted to the cells' mean r²SCAN spectrum of independent electrons, raised by that much, where α is 30,000 to 200,000 cm⁻¹. α first reaches 10,000 cm⁻¹ at 5.55 eV and 100,000 cm⁻¹ at 7.00 eV.", "The cells' own indices are 1.763, 1.768, 1.766, 1.785, and those cells' mean density is 2.931 g/cm³."]}, "run_times": ["melt and quench on the learned potential PET-MAD-S 1.6 (with VASP's single points, to correct its pressure), 6 runs (97 to 100 atoms): 5,680 to 7,427 s each on 4 vCPUs (AMD EPYC).", "r²SCAN+rVV10 relaxation in VASP, 6 runs (97 to 100 atoms): 179 to 293 s each on 16 vCPUs (AMD EPYC, Intel Xeon).", "r²SCAN response to a field in VASP, 4 runs (97 to 100 atoms): 392 to 1,063 s each on 16 vCPUs (AMD EPYC, Intel Xeon).", "r²SCAN+rVV10 force constants in VASP, 4 runs (97 to 100 atoms): 350 to 549 s each on 16 vCPUs (AMD EPYC, Intel Xeon).", "r²SCAN+rVV10 elastic constants in VASP, 6 runs (97 to 100 atoms): 490 to 893 s each on 16 vCPUs (AMD EPYC, Intel Xeon).", "HSE06 levels in VASP, 4 runs (97 to 100 atoms): 78 to 335 s each on 16 vCPUs (AMD EPYC, Intel Xeon).", "r²SCAN optical spectrum in VASP, 4 runs (97 to 100 atoms): 402 to 562 s each on 16 vCPUs (AMD EPYC)."]}